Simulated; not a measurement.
{"formula": "V12Sn3Ge", "space_group": "Pmmm", "property": "altermagnetism and spin splitting", "method": {"name": "r²SCAN", "program": "dft", "known_error": "Its classing of a given order agreed with a second analysis for all 137 antiferromagnets in our tests, so it is as sure as the calculated order and structure."}, "notes": ["In the calculated order, spins are opposed in all of the V4–V4 pairs at 2.38 Å and in all of the V1–V1 pairs at 2.43 Å. An element's sites are numbered as they come in the structure. The real crystal's pattern can be another.", "The values leave out spin–orbit coupling.", "The remaining notes are on the crystal's structure and ground state.", "r²SCAN can give a metal moments that are too large, or that the real one lacks, and can choose the wrong order."], "caution": "The crystal's structure or ground state is in some doubt; see the notes after the results.", "structure": {"cell": {"a": 4.913, "b": 4.919, "c": 9.853}, "sites": [["V", "2i", 0.2476, 0, 0], ["V", "2j", 0.2679, 0, 0.5], ["V", "2r", 0, 0.5, 0.1264], ["V", "2r", 0, 0.5, 0.3792], ["V", "4v", 0.5, 0.2553, 0.2642], ["Sn", "1f", 0.5, 0.5, 0], ["Sn", "2q", 0, 0, 0.2536], ["Ge", "1h", 0.5, 0.5, 0.5]], "relaxed_in": "r²SCAN", "starting_structure": "a calculated one from the Alexandria database"}, "values": {"is_altermagnet": false, "largest_spin_moment_within_a_sphere_μB": 1.32}, "ground_state": {"method": "r²SCAN", "program": "dft", "energy_above_hull_meV_per_atom": 33, "magnetic_order": "antiferromagnetic"}, "notes_on_the_results": {"notes": ["It isn't an altermagnet, since an inversion takes one spin's atoms to the other's, which makes the two spins' bands the same at every k-point. None of the orders that were searched is one.", "The remaining notes are on the crystal's structure and ground state.", "In its magnetic order, a distortion strains the crystal by up to 0.3% and shifts atoms by up to 0.08 Å, which is averaged out in the structure that is given."]}}